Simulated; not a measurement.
{"material": "amorphous SiO₂/largely crystalline HfO₂ with an oxide layer of 75% Tc and 25% Nb", "family": "dipole layers between amorphous silica and largely crystalline hafnia", "design": {"dopant": "Nb", "codopant": "Tc", "share": 75}, "added_cations_1e14_per_cm2": {"Nb": 1.81, "Tc": 5.44}, "method": "Learned potentials made this structure. NEP89 quenched the two films, and PET-MAD relaxed them, and then, with every mass set to 25 u, melted the middle of the stack at 5000 K, held it at 3200 K for 4.5 ps, cooled it to 1400 K in 9 ps and then to 100 K, and relaxed it. r²SCAN at 500 eV (PAW, Γ point, dipole correction) then relaxed it for up to 12 steps, towards 0.12 eV/Å. Atoms tagged 0 stayed where the potentials put them, and those tagged 2 moved as one body. The undoped stacks' and crystalline oxides' values were calculated beforehand in the DFT code, with the same PAW files. A threshold shift is the vacuum step of a blank, which is the same stack with a layer of HfO₂, less this stack's. In trials with Tc alone, no chain of bonds joined the silica to the hafnia in 8 of 11 cells. The shift of such a cell is that of two separate faces with the oxide between them, and not of a bonded gate stack.", "check_against_measurements": "This method missed its check: for six elements, differences between mean shifts were 0.32 V off, where 0.25 was allowed and predicting no change gives 0.44. That supports a large change's direction, and not its size. The other quantities are unchecked. No measured shift was compared for Nb. No measured shift was compared for Tc.", "limits": "There is no silicon channel, gate metal or fixed charge, and the layer was put at the interface by hand. The potentials have no explicit long-range electrostatics. PET-MAD's energies favour large dipoles more than r²SCAN's do, so it probably exaggerates differences between layers. The slab's free faces can set its gap. The melt's height is fixed by an assumed volume for each oxide, which the added thickness mostly repeats.", "note": "This is one small glass. Its step scatters from glass to glass by 0.6 to 1.2 V, depending on the layer, so only the mean of many is a prediction. A state's shares are as the DFT code divides it among the atoms, and another division would give other shares.", "zero_of_the_shifts": "The blank only adds HfO₂ to HfO₂, which should shift nothing, yet its vacuum step lies 0.26 ± 0.05 V from that of the stack with no layer, for an unknown cause. So the zero of these shifts is unsure by about that much, and those from the blank were mostly more negative than the measured ones.", "r2SCAN": {"vacuum_step_hafnia_less_silica_eV": -0.565, "slab_gap_eV": 0.918, "highest_filled_state_shares": {"O": 0.95, "Si": 0.0, "Hf": 0.05, "Tc": 0.0, "Nb": 0.0}, "lowest_empty_state_shares": {"O": 0.49, "Si": 0.01, "Hf": 0.0, "Tc": 0.5, "Nb": 0.0}, "threshold_shift_V": -0.928, "largest_force_left_eV_per_angstrom": 0.113, "dopants": {"Nb": {"effective_coordination_number": 4.71, "oxygen_bond_angstrom": 1.918, "share_of_its_oxygens_on_Si": 0.0, "share_of_its_oxygens_on_Hf": 0.44}, "Tc": {"effective_coordination_number": 3.89, "oxygen_bond_angstrom": 1.717, "share_of_its_oxygens_on_Si": 0.12, "share_of_its_oxygens_on_Hf": 0.29}}, "Si_O_Si_bridges": 46, "oxygens_on_one_Si": 4, "O_O_bonds": 0}, "HSE06_on_that_structure": {"vacuum_step_hafnia_less_silica_eV": -0.637, "slab_gap_eV": 1.862}, "structure_from_the_learned_potentials": {"cell_angstrom": [10.5, 10.5, 32.0], "elements": "O Si Si O O Si Si O O Si O O Si O O O O O Si O O O O O O O O O Si O O Si O O O Si Si O O O Si O O O Si O O Si O O Si Si Si O Si O O O O Si O O Si Si Si O Si Si O O O O Hf Hf O Hf Hf O O O Hf Hf O O O O O O O O O O Hf O O O Hf Hf Hf O O O O O O Hf O Hf O O O O O O O O O Hf Hf Hf O O O Hf O O O Hf O O Hf Hf Hf O O Hf O O Hf O O Hf O Hf Tc O O O Tc O O O Tc O O Tc O Nb O O O O O Tc O O O O O O Tc O O O O O O Nb", "tags": "1000101111101001001100001010101011101111000010000101110001101010001001101211121122121222121222211212211122211212112222212111111212112122221111221111111111111111111111111111111111", "positions_angstrom": [[10.288, 0.026, 10.15], [2.773, 7.508, 6.213], [5.548, 6.995, 7.017], [3.584, 1.217, 7.958], [2.432, 2.605, 9.653], [3.217, 6.475, 8.723], [10.431, 5.016, 10.72], [3.045, 2.594, 12.147], [3.28, 0.38, 10.632], [5.072, 9.926, 13.352], [8.286, 2.533, 9.336], [2.497, 7.604, 7.812], [2.778, 0.993, 12.09], [8.548, 8.969, 6.055], [0.393, 4.509, 6.792], [2.211, 7.959, 12.346], [6.854, 7.806, 7.529], [10.115, 5.268, 9.155], [3.617, 1.514, 9.507], [4.749, 8.358, 13.168], [9.142, 8.653, 8.625], [6.147, 5.694, 6.256], [2.276, 0.732, 5.826], [8.913, 0.657, 7.592], [1.311, 4.303, 11.119], [10.33, 0.14, 5.448], [1.183, 0.711, 12.306], [8.212, 4.478, 7.499], [10.364, 10.424, 11.773], [4.796, 1.503, 5.676], [9.177, 4.179, 11.296], [2.027, 4.667, 6.745], [2.813, 6.711, 10.258], [8.894, 0.343, 12.275], [5.057, 2.178, 9.913], [0.05, 9.358, 9.046], [5.337, 3.782, 9.706], [5.611, 10.111, 14.924], [6.254, 10.416, 12.381], [2.546, 3.494, 19.01], [6.69, 4.342, 6.956], [7.545, 0.778, 5.332], [4.416, 7.71, 6.061], [2.776, 3.269, 6.336], [7.453, 0.66, 11.584], [5.593, 3.934, 8.098], [2.401, 5.958, 5.778], [9.656, 5.201, 7.607], [9.346, 6.672, 6.996], [7.35, 2.262, 11.766], [8.824, 0.057, 6.06], [2.72, 3.608, 10.904], [1.517, 7.372, 10.959], [1.018, 8.41, 9.876], [1.202, 10.078, 6.153], [2.55, 5.073, 8.234], [4.798, 6.534, 8.377], [0.227, 6.475, 11.36], [4.045, 4.461, 10.43], [6.364, 1.635, 6.089], [6.679, 4.34, 10.409], [6.475, 1.238, 7.671], [7.918, 3.348, 10.714], [3.366, 1.736, 6.442], [7.773, 1.135, 8.654], [0.888, 9.844, 7.744], [3.504, 7.302, 13.331], [8.456, 7.984, 7.321], [6.737, 3.186, 5.844], [3.686, 5.796, 13.201], [7.416, 0.239, 9.99], [1.851, 8.677, 5.56], [6.344, 9.575, 20.108], [4.546, 2.193, 26.242], [4.863, 2.184, 18.075], [8.312, 7.957, 22.706], [1.079, 5.782, 22.407], [2.794, 1.045, 26.666], [7.388, 2.591, 18.11], [7.76, 3.584, 20.644], [2.792, 10.111, 25.139], [6.298, 10.109, 25.137], [10.462, 7.013, 14.44], [4.545, 3.446, 24.661], [5.567, 7.688, 16.382], [6.297, 8.736, 26.607], [9.795, 8.735, 26.619], [8.056, 8.698, 24.656], [0.009, 2.772, 18.572], [2.793, 6.297, 26.668], [9.698, 9.749, 22.989], [4.545, 0.722, 24.852], [9.793, 4.855, 25.143], [8.045, 5.974, 24.848], [6.296, 1.044, 26.666], [9.375, 5.117, 19.207], [1.189, 2.346, 22.589], [4.545, 7.444, 26.239], [4.533, 7.753, 22.702], [1.037, 8.698, 24.656], [8.047, 3.448, 24.659], [2.425, 7.363, 22.692], [0.86, 3.7, 21.204], [8.816, 3.395, 15.784], [1.044, 0.725, 24.85], [2.792, 4.857, 25.146], [4.544, 5.971, 24.853], [1.192, 9.01, 22.391], [4.936, 3.99, 20.222], [6.296, 3.486, 26.614], [2.922, 9.987, 23.039], [8.047, 0.725, 24.847], [8.742, 7.636, 18.658], [4.511, 6.048, 21.532], [1.044, 3.446, 24.663], [2.791, 8.737, 26.607], [6.295, 6.296, 26.666], [8.047, 2.192, 26.241], [6.295, 4.858, 25.143], [8.126, 3.726, 22.513], [4.546, 8.696, 24.656], [8.133, 6.348, 21.192], [2.696, 4.688, 23.065], [6.323, 2.411, 19.908], [3.184, 2.212, 22.392], [9.359, 2.068, 22.484], [9.786, 4.795, 23.038], [8.046, 7.444, 26.239], [1.135, 5.736, 18.047], [9.791, 3.484, 26.617], [9.253, 0.424, 21.329], [4.983, 6.0, 19.582], [1.042, 7.445, 26.24], [6.293, 7.531, 19.685], [9.792, 6.292, 26.668], [9.795, 10.106, 25.141], [9.795, 1.041, 26.668], [1.042, 5.972, 24.852], [4.57, 3.97, 22.298], [6.343, 4.642, 23.07], [1.249, 8.618, 20.407], [4.597, 0.604, 22.222], [2.795, 3.486, 26.618], [1.044, 2.191, 26.245], [0.809, 10.453, 18.249], [6.204, 9.844, 17.959], [6.167, 2.621, 15.579], [0.484, 0.775, 16.845], [7.643, 2.336, 16.367], [10.292, 7.356, 22.573], [3.693, 0.269, 13.217], [5.813, 2.332, 22.079], [8.104, 6.291, 19.44], [1.042, 8.727, 17.752], [5.072, 0.726, 20.24], [3.711, 3.398, 17.709], [8.079, 9.111, 21.127], [1.656, 7.303, 19.035], [2.939, 3.01, 16.287], [6.824, 5.404, 18.623], [2.222, 0.59, 18.888], [3.69, 9.548, 16.883], [6.44, 7.405, 22.983], [0.883, 8.315, 13.977], [4.725, 9.054, 21.253], [1.259, 6.041, 20.466], [2.569, 7.914, 14.633], [8.097, 0.724, 16.077], [0.494, 9.613, 14.937], [4.414, 4.98, 17.63], [5.309, 9.329, 16.545], [9.965, 0.087, 19.359], [7.57, 0.816, 20.255], [0.857, 0.619, 21.676], [3.476, 7.199, 18.963], [6.146, 10.244, 23.084], [0.005, 8.916, 12.418], [0.658, 4.205, 19.27]]}, "structure_after_r2SCAN": {"cell_angstrom": [10.5, 10.5, 32.0], "elements": "O Si Si O O Si Si O O Si O O Si O O O O O Si O O O O O O O O O Si O O Si O O O Si Si O O O Si O O O Si O O Si O O Si Si Si O Si O O O O Si O O Si Si Si O Si Si O O O O Hf Hf O Hf Hf O O O Hf Hf O O O O O O O O O O Hf O O O Hf Hf Hf O O O O O O Hf O Hf O O O O O O O O O Hf Hf Hf O O O Hf O O O Hf O O Hf Hf Hf O O Hf O O Hf O O Hf O Hf Tc O O O Tc O O O Tc O O Tc O Nb O O O O O Tc O O O O O O Tc O O O O O O Nb", "tags": "1000101111101001001100001010101011101111000010000101110001101010001001101211121122121222121222211212211122211212112222212111111212112122221111221111111111111111111111111111111111", "positions_angstrom": [[10.272, 0.023, 10.144], [2.773, 7.508, 6.213], [5.548, 6.995, 7.017], [3.584, 1.217, 7.958], [2.45, 2.641, 9.653], [3.217, 6.475, 8.723], [10.43, 5.02, 10.722], [3.047, 2.602, 12.143], [3.253, 0.399, 10.608], [5.028, 9.913, 13.29], [8.29, 2.53, 9.336], [2.497, 7.604, 7.812], [2.748, 1.011, 12.062], [8.548, 8.969, 6.055], [0.393, 4.509, 6.792], [2.202, 7.989, 12.333], [6.854, 7.806, 7.529], [10.115, 5.268, 9.155], [3.617, 1.536, 9.501], [4.737, 8.34, 13.105], [9.142, 8.653, 8.625], [6.147, 5.694, 6.256], [2.276, 0.732, 5.826], [8.913, 0.657, 7.592], [1.313, 4.314, 11.112], [10.33, 0.14, 5.448], [1.15, 0.764, 12.259], [8.212, 4.478, 7.499], [10.339, 10.445, 11.769], [4.796, 1.503, 5.676], [9.181, 4.172, 11.292], [2.027, 4.667, 6.745], [2.802, 6.711, 10.255], [8.864, 0.343, 12.26], [5.06, 2.188, 9.915], [0.05, 9.358, 9.046], [5.342, 3.791, 9.706], [5.526, 10.135, 14.864], [6.21, 10.421, 12.332], [1.879, 3.737, 18.428], [6.69, 4.342, 6.956], [7.545, 0.778, 5.332], [4.416, 7.71, 6.061], [2.776, 3.269, 6.336], [7.427, 0.662, 11.57], [5.593, 3.934, 8.098], [2.401, 5.958, 5.778], [9.656, 5.201, 7.607], [9.346, 6.672, 6.996], [7.335, 2.264, 11.753], [8.824, 0.057, 6.06], [2.734, 3.635, 10.916], [1.512, 7.37, 10.96], [1.009, 8.411, 9.886], [1.202, 10.078, 6.153], [2.55, 5.073, 8.234], [4.798, 6.534, 8.377], [0.221, 6.478, 11.375], [4.058, 4.478, 10.427], [6.364, 1.635, 6.089], [6.691, 4.348, 10.395], [6.475, 1.238, 7.671], [7.919, 3.349, 10.711], [3.366, 1.736, 6.442], [7.773, 1.135, 8.654], [0.888, 9.844, 7.744], [3.502, 7.276, 13.271], [8.456, 7.984, 7.321], [6.737, 3.186, 5.844], [3.633, 5.773, 13.066], [7.406, 0.237, 9.977], [1.851, 8.677, 5.56], [5.812, 9.972, 20.033], [4.002, 2.592, 26.035], [4.331, 2.608, 17.787], [7.784, 8.37, 22.503], [0.538, 6.198, 22.208], [2.251, 1.444, 26.459], [6.826, 3.009, 17.899], [7.156, 4.054, 20.443], [2.249, 10.509, 24.932], [5.754, 10.508, 24.93], [10.411, 7.353, 14.67], [4.002, 3.845, 24.453], [4.989, 7.939, 16.558], [5.754, 9.135, 26.4], [9.252, 9.134, 26.411], [7.513, 9.097, 24.448], [-0.748, 3.226, 18.424], [2.249, 6.696, 26.46], [9.157, 10.168, 22.79], [4.002, 1.12, 24.644], [9.249, 5.254, 24.936], [7.501, 6.373, 24.64], [5.753, 1.443, 26.458], [8.885, 5.589, 19.007], [0.629, 2.751, 22.387], [4.001, 7.842, 26.032], [3.99, 8.172, 22.504], [0.493, 9.096, 24.448], [7.504, 3.847, 24.451], [1.877, 7.772, 22.466], [0.394, 4.038, 20.921], [8.402, 3.93, 15.698], [0.501, 1.124, 24.643], [2.248, 5.256, 24.938], [4.0, 6.37, 24.645], [0.642, 9.421, 22.191], [4.326, 4.38, 20.002], [5.753, 3.884, 26.406], [2.372, 10.388, 22.842], [7.504, 1.123, 24.64], [8.14, 8.046, 18.4], [3.967, 6.453, 21.343], [0.5, 3.845, 24.456], [2.247, 9.136, 26.4], [5.751, 6.695, 26.459], [7.504, 2.59, 26.034], [5.751, 5.257, 24.935], [7.57, 4.112, 22.305], [4.003, 9.095, 24.448], [7.632, 6.793, 20.977], [2.143, 5.096, 22.858], [5.76, 2.826, 19.694], [2.62, 2.621, 22.208], [8.828, 2.481, 22.243], [9.259, 5.162, 22.81], [7.503, 7.842, 26.031], [0.625, 6.145, 17.823], [9.247, 3.882, 26.41], [8.734, 0.831, 21.099], [4.441, 6.408, 19.405], [0.498, 7.844, 26.033], [5.754, 7.945, 19.533], [9.248, 6.691, 26.461], [9.252, 10.504, 24.934], [9.251, 1.439, 26.461], [0.499, 6.371, 24.645], [4.017, 4.381, 22.096], [5.796, 5.047, 22.864], [0.621, 9.005, 20.197], [4.02, 1.026, 22.009], [2.251, 3.885, 26.411], [0.5, 2.59, 26.038], [0.386, 10.809, 18.134], [5.771, 10.225, 17.853], [5.866, 2.919, 15.27], [0.237, 1.241, 16.763], [7.282, 2.769, 16.199], [9.752, 7.755, 22.408], [3.631, 0.227, 13.17], [5.247, 2.745, 21.867], [7.569, 6.697, 19.23], [0.543, 9.107, 17.537], [4.534, 1.136, 20.032], [3.222, 3.818, 17.307], [7.602, 9.525, 20.917], [1.11, 7.672, 18.849], [2.708, 3.516, 15.756], [6.274, 5.808, 18.439], [1.772, 0.832, 18.908], [3.298, 10.023, 16.625], [5.903, 7.83, 22.743], [0.956, 8.457, 14.012], [4.115, 9.461, 21.042], [0.684, 6.408, 20.255], [2.602, 7.854, 14.609], [7.897, 1.199, 15.978], [0.814, 9.874, 14.858], [3.87, 5.416, 17.437], [4.904, 9.601, 16.49], [9.461, 0.527, 19.119], [7.028, 1.252, 20.094], [0.327, 1.017, 21.475], [2.933, 7.608, 18.812], [5.592, 10.638, 22.825], [-0.01, 8.964, 12.476], [0.13, 4.568, 19.033]]}, "run_times": ["melt and quench of 2 cells with the learned potential PET-MAD, 64 runs (178 atoms): 2,289 to 5,426 s each on 4 vCPUs (AMD EPYC, Intel Xeon).", "r²SCAN relaxation, 127 runs (178 atoms): 216 to 880 s each on 16 vCPUs (AMD EPYC, Intel Xeon).", "HSE06 single point, 4 runs (178 atoms): 954 to 1,669 s each on 16 vCPUs (AMD EPYC, Intel Xeon)."]}